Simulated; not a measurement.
{"formula": "Cr3Pd12Ag", "space_group": "P4/mmm", "property": "altermagnetism and spin splitting", "method": {"name": "r²SCAN", "program": "dft", "known_error": "Its classing of a given order agreed with a second analysis for all 137 antiferromagnets in our tests, so it is as sure as the calculated order and structure."}, "notes": ["The remaining notes are on the crystal's structure and ground state.", "r²SCAN puts the magnetic metals Cr, Fe and Co too low in energy beside many of their compounds, so one that has been made can seem unstable, most of all where that element is among its competing phases.", "r²SCAN can give a metal moments that are too large, or that the real one lacks, and can choose the wrong order."], "values": {"is_altermagnet": false, "largest_spin_moment_within_a_sphere_μB": 3.45}, "structure": {"cell": {"a": 3.91, "c": 15.615}, "sites": [["Cr", "1a", 0, 0, 0], ["Cr", "2g", 0, 0, 0.2485], ["Pd", "1c", 0.5, 0.5, 0], ["Pd", "1d", 0.5, 0.5, 0.5], ["Pd", "2h", 0.5, 0.5, 0.2469], ["Pd", "4i", 0, 0.5, 0.124], ["Pd", "4i", 0, 0.5, 0.3699], ["Ag", "1b", 0, 0, 0.5]], "relaxed_in": "r²SCAN", "starting_structure": "a calculated one from the Alexandria database"}, "ground_state": {"method": "r²SCAN", "program": "dft", "energy_above_hull_meV_per_atom": 4, "magnetic_order": "antiferromagnetic"}, "notes_on_the_results": {"notes": ["In the calculated order, spins are opposed in all of the Cr1–Cr2 pairs at 3.88 Å and in all of the Cr1–Cr1 pairs at 3.91 Å. An element's sites are numbered as they come in the structure. The real crystal's pattern can be another.", "It isn't an altermagnet, since a translation takes one spin's atoms to the other's, which makes the two spins' bands the same at every k-point. None of the orders that were searched is one."]}}